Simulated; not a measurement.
{"formula": "HfTiSb", "space_group": "Pnma", "property": "relaxed structure and formation energy", "method": {"name": "r²SCAN", "program": "dft", "known_error": "On compounds other than oxides and halides in our tests, it missed measured formation enthalpies by 0.06 eV per atom and volumes by 1.6% on average. Its competing phases and elements may have used any of our builds. Put on one zero, their energies agreed within 0.13 meV per atom in nine of ten, but about one magnetic run in fifty ended in another state."}, "notes": ["A learned potential took the relaxation's first steps, and DFT finished it. No distortion of lower symmetry was looked for, except any that an order of spins or orbitals brings, so the crystal may be unstable against one.", "The values with spin–orbit coupling rest on a further run, with no atom moved and the spins started along c. All the others leave it out.", "The hull is built from a list of measured and predicted phases of these elements, in the same method. Most of those were relaxed by a learned potential and then loosely by DFT, which in a few left the potential's cell as it was.", "In our tests the cohesive energies of 22 transition metals missed by 0.4 eV per atom on average, and a compound carries its elements' errors in proportion.", "The states at the Fermi level are averaged over about 0.1 eV.", "The formation energy is relative to hcp Hf, ω-Ti (lower in r²SCAN than its usual form) and rhombohedral Sb.", "Our list of phases has no other structure of this formula, so none was compared."], "caution": "Some of these results are doubtful; see the notes after them.", "structure": {"cell": {"a": 7.215, "b": 3.8, "c": 8.833}, "sites": [["Hf", "4c", 0.0547, 0.25, 0.16], ["Ti", "4c", 0.1284, 0.25, 0.5584], ["Sb", "4c", 0.2501, 0.25, 0.8566]], "relaxed_in": "r²SCAN", "before_relaxation": {"source": "a calculated one from the Open Quantum Materials Database", "space_group": "Pnma", "cell": {"a": 7.239, "b": 3.801, "c": 8.822}, "sites": [["Hf", "4c", 0.055, 0.25, 0.163], ["Ti", "4c", 0.1274, 0.25, 0.5603], ["Sb", "4c", 0.25, 0.25, 0.8599]]}}, "values": {"formation_energy_eV_per_atom": -0.59, "energy_above_hull_meV_per_atom": 0, "cohesive_energy_eV_per_atom": 5.12, "band_gap_eV": 0.0, "states_at_fermi_level_per_eV_per_atom": 0.55, "unenhanced_sommerfeld_coefficient_mJ_per_K2_per_mol_of_atoms": 1.29, "density_g_per_cm3": 9.55, "volume_Å3_per_atom": 20.18, "magnetic_order": "antiferromagnetic", "kind_of_order_is_decided_in_this_method": true, "net_moment_μB_per_formula_unit": 0.0, "formation_energy_with_spin_orbit_eV_per_atom": -0.589, "band_gap_with_spin_orbit_eV": 0.0, "states_at_fermi_level_with_spin_orbit_per_eV_per_atom": 0.54, "dimensions_of_bonding": 3, "is_polar": false, "nearest_neighbours_Å": {"Ti–Sb": 2.75, "Hf–Sb": 2.91}, "neighbours": {"Hf": "5 Sb (2 at 2.91, 2 at 2.93 and 1 at 3.03 Å), 6 Ti at 3.11 to 3.63 Å and 4 Hf (2 at 3.50 and 2 at 3.80 Å)", "Ti": "4 Sb (2 at 2.75, 1 at 2.78 and 1 at 2.83 Å), 2 Ti at 2.85 Å and 6 Hf at 3.11 to 3.63 Å", "Sb": "4 Ti (2 at 2.75, 1 at 2.78 and 1 at 2.83 Å) and 5 Hf (2 at 2.91, 2 at 2.93 and 1 at 3.03 Å)"}, "shortest_distances_of_other_pairs_Å": {"Sb–Sb": 3.8}, "lowest_mixture_of_other_formulas": [{"formula": "Hf3TiSb2", "space_group": "Immm", "share_of_atoms": 0.667, "formation_energy_eV_per_atom": -0.551, "structure_is_from": "Alexandria"}, {"formula": "Ti2Sb", "space_group": "Cmce", "share_of_atoms": 0.333, "formation_energy_eV_per_atom": -0.551, "structure_is_from": "our own calculations"}], "energy_above_that_mixture_meV_per_atom": -39}, "notes_on_the_results": {"notes": ["The relaxed crystal is itself among the listed phases, one from OQMD.", "DFT often gives a metal weak moments that the real one lacks, so this one's may not be real.", "In its magnetic order, a distortion shifts atoms by up to 0.02 Å, which is averaged out in the structure that is given."]}, "run_times": {"relaxation_and_ground_state": ["The learned potential PET-MAD, first guess at the structure, which DFT may not use (12 atoms): 10 s on 4 vCPUs (Intel Xeon).", "r²SCAN single point, 17 runs: from 12 s (12 atoms, 126 k-points, light settings) to 5.0 min (24 atoms, 200 k-points, spin-polarised) on 4 vCPUs, summing to 29 min.", "r²SCAN single point, 4 runs (spin-polarised): from 19 s (12 atoms, 126 k-points, light settings) to 71 s (12 atoms, 360 k-points) on 16 vCPUs, summing to 2.3 min.", "r²SCAN single point (24 atoms, 80 k-points, spin-polarised, light settings): 6 s on one H100 GPU.", "r²SCAN relaxation (12 atoms, 168 k-points, spin-polarised, 6 steps): 3.7 min on 4 vCPUs (Intel Xeon Platinum 8259CL).", "r²SCAN relaxation, 3 runs (24 atoms, spin-polarised): from 45 s (90 k-points, 6 steps) to 2.6 min (96 k-points, 6 steps) on 16 vCPUs, summing to 4.7 min.", "r²SCAN single point, 2 runs (24 atoms, spin-polarised, light settings): 3.7 min (80 k-points) and 6.9 min (72 k-points) on 4 vCPUs.", "r²SCAN single point with band energies (24 atoms, 200 k-points, bands at 162 k-points, spin-polarised): 3.8 min on 16 vCPUs (Intel Xeon).", "r²SCAN single point with density of states (24 atoms, 48 k-points, 384-point k-mesh for the density of states, spin-polarised): 58 s on 16 vCPUs (AMD EPYC).", "r²SCAN+SOC single point with density of states (24 atoms, 48 k-points, 384-point k-mesh for the density of states): 24 min on 16 vCPUs (AMD EPYC).", "Together these used 12 vCPU-hours and 6 s of an H100."]}}